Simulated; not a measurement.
{"formula": "Tl5AtCl4", "space_group": "C2/m", "property": "spin–orbit splittings at the band edges", "method": {"name": "r²SCAN with spin–orbit coupling", "program": "dft", "known_error": "In our tests on 11 semiconductors with no atom heavier than tellurium, r²SCAN's split-off energies were typically 5% under the measured ones (in Carrier and Wei, arXiv:cond-mat/0403409), while its gaps are usually too narrow, and its spin splittings have had only one test against measurement (Sakano et al., arXiv:1205.3005)."}, "notes": ["The bands, and so the gap, were made self-consistent with spin–orbit coupling, with no atom moved.", "The crystal has an inversion, which with time reversal keeps every level twofold, so no band's spins are split.", "Coordinates of k are in the reciprocal axes of the conventional cell.", "The remaining notes are on the crystal's structure and ground state.", "Nearly all the compounds of At from which the hull is built are copies of like elements' compounds, so a missing competing phase is likelier than usual.", "Spin–orbit coupling, left out unless a result names it, is strong in At. In our r²SCAN tests it raised four astatides' formation energies by 0.2 eV per At atom, lowered KAtF₄'s by as much, and narrowed the astatides' gaps by up to 0.9 eV.", "Without spin–orbit coupling, the gap in r²SCAN+rVV10 of a halide of Tl or Pb is typically about 10% too narrow.", "With spin–orbit coupling a gap in r²SCAN+rVV10 is usually too narrow, so it needn't be nearer the real one than the gap without."], "values": {"r²SCAN_gap_without_the_coupling_eV": 2.39, "r²SCAN_gap_with_the_coupling_eV": 1.86, "valence_top_at": "zone-boundary point k = (1, 0, −0.5)", "conduction_bottom_at": "zone-boundary point k = (0, 0, 0.5)", "valence_spin_splitting_meV": 0, "valence_spin_splitting_coefficient_α_eV_Å": 0, "conduction_spin_splitting_meV": 0, "conduction_spin_splitting_coefficient_α_eV_Å": 0}, "structure": {"cell": {"a": 14.689, "b": 4.671, "c": 11.112, "beta": 118.43}, "sites": [["Tl", "2a", 0, 0, 0], ["Tl", "4i", 0.2047, 0, 0.8319], ["Tl", "4i", 0.3726, 0, 0.6044], ["At", "2c", 0, 0, 0.5], ["Cl", "4i", 0.2102, 0, 0.275], ["Cl", "4i", 0.4255, 0, 0.1262]], "relaxed_in": "r²SCAN+rVV10", "starting_structure": "a guess, made by putting other elements into another crystal's structure, with its cell estimated from like compounds, by learned potentials and a fit to DFT's volumes"}, "ground_state": {"method": "r²SCAN+rVV10", "program": "dft", "energy_above_hull_meV_per_atom": 38, "magnetic_order": "none"}, "notes_on_the_results": {"notes": ["Without the coupling, neither edge is a threefold level that lies clear of the other bands, so no split-off energy is given."]}, "run_times": {"this_property": ["r²SCAN single point, 2 runs (10 atoms): 8 s (30 k-points) and 37 s (120 k-points) on 4 vCPUs (Intel Xeon).", "r²SCAN single point with band energies (10 atoms, 30 k-points, bands at 65 k-points): 11 s on 16 vCPUs (Intel Xeon).", "r²SCAN single point with band energies (10 atoms, 30 k-points, bands at 38 k-points): 14 s on 4 vCPUs (Intel Xeon).", "r²SCAN+SOC single point with band energies (10 atoms, 30 k-points, with a search for the band edges over many further k-points): 2.8 min on 16 vCPUs (Intel Xeon).", "Together these used 51 vCPU-minutes."]}}